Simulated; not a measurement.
{"formula": "Na7US6", "space_group": "R3", "property": "magnetic ordering temperature, exchange couplings and magnons", "method": {"name": "r²SCAN fit to collinear orders' energies, with a classical Monte Carlo", "program": "The DFT code and UppASD 6.0.2", "known_error": "Our tests had too few crystals with such spins to give its error."}, "notes": ["These values belong to the calculated collinear order, which may well not be the real one, and another order would have others.", "The couplings are from the energies of collinear orders, with the relaxed crystal held. 6 runs were made, in cells of up to 28 atoms. The k-meshes have 16 to 18 points.", "The Curie–Weiss temperature is much rougher than an ordering temperature, and can have the wrong sign where couplings compete.", "With the same couplings, quantum spins S would have mean-field and Curie–Weiss temperatures (S + 1)/S times as large as these classical ones.", "The remaining notes are on the crystal's structure and ground state.", "A partly filled 5f shell has several states in r²SCAN, and a calculation can end in one that is up to 0.1 eV per atom above the lowest, with another gap and another ranking of the magnetic orders.", "The ground state's moments on uranium are the spins alone, without the orbital moments that spin–orbit coupling brings. The real moments on uranium, and their order, may be quite different, or they may vanish.", "r²SCAN puts the filled 5f levels of uranium too high and the empty ones too low, so the real gap may be much wider than r²SCAN's.", "With spin–orbit coupling a gap in r²SCAN is usually too narrow, so it needn't be nearer the real one than the gap without.", "r²SCAN can choose the wrong magnetic order, or give one to a crystal that really has none."], "caution": "Some of these results are doubtful; see the notes after them.", "structure": {"cell": {"a": 7.842, "c": 18.93}, "sites": [["Na", "3a", 0, 0, 0], ["Na", "9b", 0.0098, 0.3879, 0.4502], ["Na", "9b", 0.0163, 0.7361, 0.5697], ["U", "3a", 0, 0, 0.3423], ["S", "9b", 0.055, 0.6711, 0.0861], ["S", "9b", 0.0647, 0.3621, 0.9324]], "relaxed_in": "r²SCAN", "starting_structure": "a calculated one from the Alexandria database"}, "values": {"neel_temperature_K": null}, "ground_state": {"method": "r²SCAN", "program": "dft", "energy_above_hull_meV_per_atom": 51, "magnetic_order": "antiferromagnetic"}, "notes_on_the_results": {"notes": ["Because of the f moments of U, none of the figures below is given as a value.", "They are fitted to E = −Σ J e·e over pairs of unit vectors, so a positive J favours parallel spins. There are 2 couplings, out to 7.8 Å, which take in those of longer bonds. The fit misses the energies by 0.02 meV per spin, where those energies span 0.90 meV per spin. The spins are U 1.0 μB, by the orders' net moments. Spin–orbit coupling is left out, and the functional describes the f moments of U badly, so what follows may be far from the truth.", "The chief couplings in meV, each with the first atom's number of such neighbours and how their spins lie: U–U −0.15 (6 at 7.77 Å, opposed), −0.07 (6 at 7.84 Å, parallel).", "All of one atom's couplings add up to: U +0.46 meV. In such a sum each counts as positive where it favours this order. In the model, parallel spins lie 0.89 meV per spin above this order, with the structure held.", "Cooled in UppASD, the model ends in a spiral or canted state, 0.03 meV per spin below this order. That gain is 11.7% of the cooled state's energy. In that state the U–U pairs at 7.77 Å that are opposed in this order have a mean cosine of −0.70, and the U–U pairs at 7.84 Å that are parallel in this order have a mean cosine of +0.24. The gain is under twice what the fit misses its own energies by, so it doesn't show which state is really lower.", "In a classical Monte Carlo (UppASD) the cooled state orders at 0.82 K, against 2.0 K in mean field. That state isn't the collinear order that was calculated. In one direction the order has next to no stiffness, so the Monte Carlo's figure depends much on the shape of the sample that was simulated, and isn't given as a value. The Curie–Weiss temperature is −5.1 K for these classical spins.", "The remaining notes are on the crystal's structure and ground state.", "The spins lie 7.8 Å or more apart and hardly couple, so they would be paramagnetic at all but the lowest temperatures."]}, "run_times": {"this_property": ["r²SCAN single point, 2 runs (28 atoms, 16 k-points, spin-polarised): 31 to 33 s each on 4 vCPUs (Intel Xeon).", "r²SCAN single point, 4 runs (28 atoms, 18 k-points, spin-polarised): 12 to 31 s each on 16 vCPUs, summing to 93 s.", "UppASD, classical Heisenberg Monte Carlo temperature scan with the model's ground state (2 spins and 12 couplings per cell, supercells of some thousands of spins): 31 s on 16 vCPUs (AMD EPYC).", "Together these used 37 vCPU-minutes."]}}